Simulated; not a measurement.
{"subject": "Diffusion of one Zn adatom at an A step (with a square microfacet) of Rh(111)", "series": ["Adatoms at an A step (with a square microfacet) of Rh(111), in which the adatom changes", "Zn adatoms at an A step (with a square microfacet) of metals' close-packed faces, in which the substrate's metal changes"], "substrate": "The cell has Rh₈₀ and one adatom, in 10.69 × 11.02 Å at 90°, and is 24.1 Å high. It was cut from the fcc crystal (a = 3.780 Å in PBEsol), with close-packed rows along x, and its lowest 40 atoms are held. The slab is the vicinal (3 2 2) face, whose straight steps have no kinks and lie only four or five rows apart. The clean slab was relaxed in each semilocal method, also from one random shake, which found nothing lower by over 0.02 eV. No other reconstruction was tried, whatever the real face does.", "method": {"PBEsol": "Plane-wave PAW in the DFT code, with a cutoff of 420 eV (the middle of a smooth one), 3 × 3 k-points centred on Γ, Gaussian smearing of 0.15 eV extrapolated to zero, and a dipole correction. Sites and saddles were run without spin, unless a test of each found a lower magnetic state. Each site and saddle is converged to 0.03 eV/Å on DFT's own forces, and each saddle's DFT curvature along its path is negative or nearly zero, unless a doubt says otherwise. Forces had an SCF tolerance of 1e-6 eV an atom, which is looser than the default. Each energy had the default, and the program's search for lower electronic states. In a magnetic slab that search keeps the order of the slab's moments.", "r²SCAN+rVV10": "Converged in the same way at its own lattice constant (+0.2%), with a cutoff of 450 eV. Its points began at PBEsol's, and it had no search of its own for other sites or paths.", "RPBE": "Converged in the same way at its own lattice constant (+1.9%), with a cutoff of 420 eV. Its points began at PBEsol's, and it had no search of its own for other sites or paths.", "search": "The learned potential PET-MAD-S v1.6.0 and then PET-OMAD-S v1.0.0, corrected to this case's 33 PBEsol points, proposed the structures. From 18 unlike places it found 7 sites and traced 4 paths between sites, and 3 exchanges with one surface atom, of which DFT followed the lowest if it came within about 0.6 eV of the hops. Every energy here is DFT's, but which sites a saddle joins, and the stability of each point in other directions, rest on that corrected potential.", "left_out": "The energies have no zero-point or thermal part, and no spin–orbit coupling. The cell is neutral, and the surface has no defects but those named."}, "known_errors": ["Against 5 measured barriers along steps, r²SCAN+rVV10's median error is 35% (0.27 eV), and against 10 measured Ehrlich–Schwoebel barriers it is 0.15 eV (120% of their mean size), with 0.68 eV the worst. PBEsol's are 39% and 136%, and RPBE's 30% and 98%. Always guessing the median measured value would err by 18% and 0.05 eV (44%), so both miss our marks. It was noticed afterwards that one measured descent probably counts from a trap at the step's brink. Counted so, r²SCAN+rVV10's median error falls to 0.10 eV (85%), which still misses. Real steps have kinks, at which descent can be easier. On flat faces, mostly of metals, r²SCAN+rVV10's barriers have a median error of 26% against 87 measurements, which misses our mark of 20%.", "Against 26 measured adsorption energies of metal atoms, nearly all on metals, r²SCAN+rVV10's median error is 26% (0.53 eV; always guessing the measured median gives 15%), and it binds too strongly in 21. That misses our mark of 10%.", "A harder search from other starts, begun on another potential, was made for 7 random cases of this sort (1 slower one had not ended, and may do worse). It changed none of 27 barriers by over 0.03 eV, and 1 more had a value in only one of the searches. Rearranged structures are only met by chance, and it met one over 0.1 eV below the usual search's lowest in none of those cases.", "In 4 random cases at steps, one more layer with a finer k-mesh and more vacuum changed barriers by a mean of 0.02 eV (4% of their mean size) and at most 0.05 eV, and adsorption energies by a mean of 0.01 eV (1% or less of their mean size) and at most 0.01 eV. It changed one case's Ehrlich–Schwoebel barriers by more, from +0.09 to -0.06 eV by a hop, and from -0.07 to -0.16 by exchange. Wider terraces weren't tried. "], "meanings": "An adsorption energy is from the clean slab and the free atom, and is negative where the atom binds. The terrace's hop runs along the step, between the first and second rows behind the edge's own. A barrier for descending counts from the lowest site at the brink, or from the terrace's if the brink has none. An Ehrlich–Schwoebel barrier is the descent's saddle less that of the terrace's hop. In an exchange the adatom takes the place of an atom of the edge, and pushes it out to the step's foot. Exchange on the terrace and along the foot isn't covered, though on some (100) faces it is the terrace's easier move.", "doubts": ["Some of these results are doubtful; see the notes after them."], "energies_eV": {"barrier for hopping on the terrace": {"PBEsol": 0.112, "r²SCAN+rVV10": 0.11, "RPBE": 0.089}, "barrier for hopping along the step's foot": {"PBEsol": 0.477, "r²SCAN+rVV10": 0.475, "RPBE": 0.398}, "barrier for descending by a hop": {"PBEsol": 0.287, "r²SCAN+rVV10": 0.288, "RPBE": 0.184}, "Ehrlich–Schwoebel barrier, by a hop": {"PBEsol": 0.208, "r²SCAN+rVV10": 0.244, "RPBE": 0.119}, "barrier for descending by exchange": {"PBEsol": 0.805, "r²SCAN+rVV10": 0.705, "RPBE": 0.717}, "Ehrlich–Schwoebel barrier, by exchange": {"PBEsol": 0.725, "r²SCAN+rVV10": 0.661, "RPBE": 0.652}, "energy at the step's foot, from the terrace": {"PBEsol": -0.909, "r²SCAN+rVV10": -0.935, "RPBE": -0.718}, "adsorption energy at the step's foot": {"PBEsol": -2.916, "r²SCAN+rVV10": -3.045, "RPBE": -1.962}}, "agreement_between_methods": ["The barrier for hopping along the step's foot spans 0.079 eV among these 3 methods, or 18% of their mean size.", "The adsorption energy at the step's foot spans 1.083 eV among these 3 methods, or 41% of their mean size.", "Of descent by a hop and descent by exchange, descent by a hop is lower in PBEsol, r²SCAN+rVV10 and RPBE.", "They agree on the sign of each energy that more than one of them gives."], "rates_per_second": {"about": "At 25, 100, 250 and 400 °C, for crossing one copy of that saddle from the site that its barrier counts from, by transition-state theory with no tunnelling or recrossing. Every method takes PBEsol's prefactors, which treat the adatom alone, on a held slab, as a quantum harmonic oscillator. The prefactors haven't been checked against measurements, and an error of 0.1 eV in a barrier changes a rate 49-fold at 25 °C and 5.6-fold at 400 °C.", "hopping on the terrace": {"prefactor": "1.9e12, 1.9e12, 1.9e12, 1.9e12 (from vibrations of 2.5, 2.6 and 5.6 THz at the site, and 3.5 and 5.6 THz across the saddle)", "note": "The barrier is under 3 kT from 100 °C in RPBE, and from 250 °C in PBEsol and r²SCAN+rVV10. The motion is then no longer by separate hops, and the rate is only a scale.", "PBEsol": "2.4e10, 5.9e10, 1.6e11, 2.8e11", "r²SCAN+rVV10": "2.6e10, 6.2e10, 1.7e11, 2.9e11", "RPBE": "6.0e10, 1.2e11, 2.6e11, 4.1e11", "fastest_over_slowest": "2.4, 2, 1.7, 1.5"}, "hopping along the step's foot": {"prefactor": "4.5e12, 4.5e12, 4.5e12, 4.4e12 (from vibrations of 3.4, 4.0 and 5.3 THz at the site, and 2.8 and 5.8 THz across the saddle)", "PBEsol": "3.9e4, 1.6e6, 1.1e8, 1.2e9", "r²SCAN+rVV10": "4.2e4, 1.7e6, 1.2e8, 1.2e9", "RPBE": "8.4e5, 1.9e7, 6.5e8, 4.7e9", "fastest_over_slowest": "22, 12, 5.8, 3.9"}, "descending by a hop": {"prefactor": "2.0e12, 2.0e12, 2.0e12, 2.0e12 (from vibrations of 2.2, 2.6 and 5.5 THz at the site, and 3.1 and 5.2 THz across the saddle)", "PBEsol": "2.9e7, 2.7e8, 3.5e9, 1.4e10", "r²SCAN+rVV10": "2.8e7, 2.6e8, 3.4e9, 1.4e10", "RPBE": "1.6e9, 6.7e9, 3.4e10, 8.5e10", "fastest_over_slowest": "57, 25, 10, 6"}, "descending by exchange": {"prefactor": "1.9e12, 1.9e12, 1.9e12, 1.9e12 (assumed to be that for hopping on the terrace, so these rates may be tenfold off or more)", "PBEsol": "4.7e-2, 2.6e1, 3.3e4, 1.8e6", "r²SCAN+rVV10": "2.3e0, 5.7e2, 3.1e5, 1.0e7", "RPBE": "1.4e0, 3.9e2, 2.4e5, 8.2e6", "fastest_over_slowest": "49, 22, 9.2, 5.6"}}, "sites_and_saddles_in_PBEsol": {"terrace site": {"nearest_neighbours_A": "2 Rh at 2.49, 1 Rh at 2.50", "distance_beyond_the_edge's_row_A": -2.97, "height_over_the_edge's_row_A": 1.99, "most_displaced_atom_of_the_slab": "Rh, by 0.06 Å", "adatom's_Bader_charge_e": 0.33, "adatom's_Hirshfeld_moment_muB": 0.0, "change_in_the_work_function_eV": -0.33, "atoms_around_the_adatom_A": "Zn 0.00 0.00 0.00; Rh -1.38 -1.13 -1.74; Rh 1.38 -1.13 -1.74; Rh 0.00 1.20 -2.20; Rh 0.00 -3.32 -1.35; Rh -2.68 1.16 -2.20; Rh 2.68 1.15 -2.20; Rh 0.00 -0.77 -4.01"}, "saddle on the terrace": {"energy_over_the_terrace_site_eV": 0.112, "nearest_neighbours_A": "2 Rh at 2.43", "distance_beyond_the_edge's_row_A": -3.38, "height_over_the_edge's_row_A": 2.04, "most_displaced_atom_of_the_slab": "Rh, by 0.08 Å", "adatom's_Bader_charge_e": 0.33, "adatom's_Hirshfeld_moment_muB": 0.0, "change_in_the_work_function_eV": -0.35, "adatom's_rough_share_of_the_motion_along_the_path": 0.98, "atoms_around_the_adatom_A": "Zn 0.00 0.00 0.00; Rh 0.68 -1.57 -1.72; Rh -0.72 0.80 -2.18; Rh 1.98 0.75 -2.14; Rh -2.02 -1.50 -1.70; Rh -0.70 -3.74 -1.32; Rh 3.33 -1.51 -1.73; Rh 0.65 3.04 -2.63; Rh -3.38 0.75 -2.17"}, "site at the brink": {"energy_over_the_terrace_site_eV": 0.033, "nearest_neighbours_A": "2 Rh at 2.49, 1 Rh at 2.53", "distance_beyond_the_edge's_row_A": -1.51, "height_over_the_edge's_row_A": 2.0, "most_displaced_atom_of_the_slab": "Rh, by 0.05 Å", "adatom's_Bader_charge_e": 0.31, "adatom's_Hirshfeld_moment_muB": 0.0, "change_in_the_work_function_eV": -0.34, "atoms_around_the_adatom_A": "Zn 0.00 0.00 0.00; Rh -1.37 0.35 -2.05; Rh 1.37 0.35 -2.05; Rh 0.00 -1.92 -1.65; Rh 0.00 2.59 -2.50; Rh 2.68 -1.87 -1.66; Rh -2.68 -1.87 -1.66"}, "saddle of the descent by a hop": {"energy_over_the_terrace_site_eV": 0.32, "nearest_neighbours_A": "2 Rh at 2.45", "distance_beyond_the_edge's_row_A": 0.66, "height_over_the_edge's_row_A": 1.94, "most_displaced_atom_of_the_slab": "Rh, by 0.05 Å", "adatom's_Bader_charge_e": 0.27, "adatom's_Hirshfeld_moment_muB": 0.0, "change_in_the_work_function_eV": -0.37, "adatom's_rough_share_of_the_motion_along_the_path": 1.0, "atoms_around_the_adatom_A": "Zn 0.00 0.00 0.00; Rh 1.38 0.27 -2.01; Rh -1.38 0.27 -2.01; Rh 0.00 2.46 -2.42; Rh 0.00 0.49 -4.22; Rh 1.34 -1.77 -3.68; Rh -1.34 -1.77 -3.68"}, "saddle of the descent by exchange": {"energy_over_the_terrace_site_eV": 0.838, "nearest_neighbours_A": "1 Rh at 2.39, 1 Rh at 2.42, 1 Rh at 2.64, 1 Rh at 2.67", "distance_beyond_the_edge's_row_A": -0.6, "height_over_the_edge's_row_A": 1.3, "most_displaced_atom_of_the_slab": "Rh, by 1.30 Å, with its neighbours 1 Rh at 2.39, 1 Zn at 2.39, 1 Rh at 2.41, 1 Rh at 2.71, 1 Rh at 2.84 Å", "adatom's_Bader_charge_e": 0.28, "adatom's_Hirshfeld_moment_muB": 0.0, "change_in_the_work_function_eV": -0.15, "adatom's_rough_share_of_the_motion_along_the_path": 0.35, "atoms_around_the_adatom_A": "Zn 0.00 0.00 0.00; Rh -1.07 -1.91 -0.96; Rh 1.04 1.48 -1.60; Rh -1.68 1.36 -1.52; Rh 2.28 -0.84 -1.11; Rh -3.20 -0.79 -1.09; Rh 0.98 -0.61 -3.32; Rh -1.66 -0.63 -3.28; Rh -0.35 3.62 -2.00; Rh -0.35 1.67 -3.80; Rh -0.28 -2.95 -2.96"}, "site at the step's foot": {"energy_over_the_terrace_site_eV": -0.909, "nearest_neighbours_A": "2 Rh at 2.53, 2 Rh at 2.61, 1 Rh at 2.65", "distance_beyond_the_edge's_row_A": 2.25, "height_over_the_edge's_row_A": -0.03, "most_displaced_atom_of_the_slab": "Rh, by 0.06 Å", "adatom's_Bader_charge_e": 0.35, "adatom's_Hirshfeld_moment_muB": 0.0, "change_in_the_work_function_eV": -0.09, "atoms_around_the_adatom_A": "Zn 0.00 0.00 0.00; Rh -1.38 0.18 -2.11; Rh 1.38 0.18 -2.11; Rh -1.34 2.20 -0.40; Rh 1.34 2.20 -0.40; Rh 0.00 -2.07 -1.66; Rh 0.00 2.45 -2.61; Rh -2.68 -2.08 -1.71; Rh 2.68 -2.08 -1.71"}, "saddle along the step's foot": {"energy_over_the_terrace_site_eV": -0.432, "nearest_neighbours_A": "1 Rh at 2.40, 1 Rh at 2.66, 2 Rh at 2.72", "distance_beyond_the_edge's_row_A": 2.73, "height_over_the_edge's_row_A": -0.04, "most_displaced_atom_of_the_slab": "Rh, by 0.15 Å", "adatom's_Bader_charge_e": 0.35, "adatom's_Hirshfeld_moment_muB": 0.0, "change_in_the_work_function_eV": -0.14, "adatom's_rough_share_of_the_motion_along_the_path": 0.98, "atoms_around_the_adatom_A": "Zn 0.00 0.00 0.00; Rh 0.00 0.69 -2.30; Rh 0.00 2.62 -0.49; Rh -1.34 -1.60 -1.75; Rh 1.34 -1.60 -1.75; Rh -2.68 0.65 -2.15; Rh 2.68 0.65 -2.15; Rh -2.67 2.66 -0.49; Rh 2.68 2.66 -0.49; Rh 0.00 -3.90 -1.33; Rh -1.34 2.92 -2.70"}}, "clean_surface": {"work_function_eV": {"PBEsol": 5.1, "r²SCAN+rVV10": 5.03, "RPBE": 4.79}, "largest_Hirshfeld_moment_of_an_atom_muB": {"PBEsol": 0.0, "r²SCAN+rVV10": 0.74, "RPBE": 0.0}}, "free_atom": {"moment_muB": {"PBEsol": 0.0, "r²SCAN+rVV10": 0.0, "RPBE": 0.0}}, "notes_on_the_results": {"doubts": ["The clean slab is magnetic in r²SCAN+rVV10 (up to 0.74 μB on an atom), but not in PBEsol and RPBE. That magnetism may be an error of the functional, which its values then carry."]}, "run_times": ["r²SCAN+rVV10 relaxation of a bulk metal in the DFT code (1 atoms): 9 s on 8 vCPUs (AMD EPYC).", "r²SCAN+rVV10 relaxation of a clean slab (80 atoms): 2,381 s on 16 vCPUs (AMD EPYC).", "PBEsol relaxation of a bulk metal in the DFT code (1 atoms): 8 s on 8 vCPUs (AMD EPYC).", "PBEsol relaxation of a clean slab, 2 runs (80 atoms): 177 to 420 s each on 16 vCPUs (AMD EPYC).", "search for sites and paths on the learned potential PET-MAD-S v1.6.0 (81 atoms): 269 s on 8 vCPUs (Intel Xeon).", "PBEsol single points that steer the search in the DFT code, 5 runs (81 atoms): 13 to 26 s each on one H100.", "search for sites and paths on the learned potential PET-OMAD-S v1.0.0, corrected to the DFT points so far, 3 runs (81 atoms): 112 to 283 s each on 8 vCPUs (Intel Xeon).", "PBEsol points that settle a minimum, and its search for lower states, in the DFT code, 3 runs (81 atoms): 27 to 41 s each on one H100.", "PBEsol points that settle a saddle, and its search for lower states, in the DFT code, 4 runs (81 atoms): 31 to 58 s each on one H100.", "PBEsol single point of a clean slab, with the search for lower states, in the DFT code (80 atoms): 501 s on 16 vCPUs (AMD EPYC).", "PBEsol states of a free atom in the DFT code (1 atoms): 11 s on 8 vCPUs (AMD EPYC).", "PBEsol single points for the adatom's vibrations in the DFT code, 6 runs (81 atoms): 21 to 37 s each on one H100.", "r²SCAN+rVV10 single point of a clean slab, with the search for lower states, in the DFT code (80 atoms): 631 s on 16 vCPUs (AMD EPYC).", "r²SCAN+rVV10 states of a free atom in the DFT code (1 atoms): 23 s on 8 vCPUs (AMD EPYC).", "r²SCAN+rVV10 points that settle a minimum, and its search for lower states, in the DFT code, 3 runs (81 atoms): 40 to 50 s each on one H100.", "r²SCAN+rVV10 points that settle a saddle, and its search for lower states, in the DFT code, 4 runs (81 atoms): 44 to 80 s each on one H100.", "RPBE relaxation of a bulk metal in the DFT code (1 atoms): 8 s on 8 vCPUs (AMD EPYC).", "RPBE relaxation of a clean slab, 2 runs (80 atoms): 194 to 525 s each on 16 vCPUs (AMD EPYC).", "RPBE single point of a clean slab, with the search for lower states, in the DFT code (80 atoms): 476 s on 16 vCPUs (AMD EPYC).", "RPBE states of a free atom in the DFT code (1 atoms): 7 s on 8 vCPUs (AMD EPYC).", "RPBE points that settle a minimum, and its search for lower states, in the DFT code, 3 runs (81 atoms): 31 to 43 s each on one H100.", "RPBE points that settle a saddle, and its search for lower states, in the DFT code, 4 runs (81 atoms): 32 to 39 s each on one H100."]}